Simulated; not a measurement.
{"material": "amorphous Ta₀.₈Si₀.₂O₂.₄ on Ga₂AsSb", "family": "amorphous insulators on silicon, germanium and other cubic channels", "design": {"channel": "Ga2AsSb", "host": "Ta", "guest": "Si", "share": 0.2, "nitrogen": 0}, "what": "one periodic stack of amorphous Ta₀.₈Si₀.₂O₂.₄ and Ga₂AsSb(001), with two interfaces", "formula": "Ga48Ta32As20O108Sb20Si8", "method": "A stack is periodic, with two abrupt interfaces on Ga₂AsSb(001), and has no native oxide, interlayer, hydrogen or fixed charge. Both of the channel's faces end in Ga. The insulator has just enough extra anions to take the electrons of the faces' cut bonds. The channel is an unstrained, ordered cell of eight atoms, and not a random alloy. The insulator was melted and quenched between the faces by the learned potential PET-MAD, with every mass set to 25 u, under restraints that keep the channel whole, its back bonds free of anions, the anions apart and the film unpolarised. Then r²SCAN relaxed it for up to about eight steps at one k-point, with the channel's inner planes held, and lined up the two sides by the potentials at their atoms. The insulator's edges are medians over 6 cells of the glass alone, which PET-MAD quenched and r²SCAN relaxed. They are from PBE0 with 1/ε∞ of exact exchange, in one snapshot of PET-MAD's zero-point and 300 K vibrations. The channel's edges are HSE06's at r²SCAN's lattice, with the valence edge raised as spin–orbit coupling raises r²SCAN's. The code is our DFT code, but for the channel's lattice and spin–orbit shift and the glass's ε∞, which are VASP's.", "check_against_measurements": {"summary": "This method failed its check, against internal photoemission from one group on 12 channels and photoemission from seven groups on silicon. Between channels, a change in the insulator's conduction edge over the channel's valence edge was 0.68 eV off (root mean square), where 0.5 was allowed and predicting no change gives 0.70. A change of insulator was 0.69 eV off for electrons, against 0.64, and 0.87 for holes, against 0.92. Without silica, both were about twice as far off as predicting no change. Against internal photoemission, the conduction edges of insulators other than silica lay 0.5 eV too low on silicon, on average, and 0.5 eV too high on germanium. Barriers for holes were 0.7 eV too high on average, and Al₂O₃'s and HfO₂'s on silicon 0.9 to 2.3 eV too high. Nine of the alloy channels weren't compared, SiGe among them. The channel's gap, which the barrier for electrons subtracts, is unchecked, as are the density, the permittivity and the bonds.", "properties": {}}, "caveats": ["The potential feels no long-range field, and it sets where the ions near the interface end up, and so the interface's dipole. Melting eight pairs again in r²SCAN moved their mean barriers by up to 0.7 eV, and the standard errors leave that out.", "A stack has a gap if r²SCAN gives it over 0.3 eV at its one k-point. The others are averaged in, and the mean is unsound if they are the majority.", "By our own rule, a cell is partly crystallised if its cations' strongest Bragg peak is over half a perfect crystal's. Glassy ones have 0.15 to 0.4 of it, and some lie between.", "The hybrid's gaps of these glasses can miss those of real films by about 2 eV either way. Silica's is 9.9 eV against a measured 8.9 (Afanas'ev and Stesmans, 2000)."], "this_stack": {"electron_barrier_ev": 1.261, "hole_barrier_ev": 4.386, "r2scan_gap_at_one_k_point_ev": 1.207}, "mean_of_all_stacks": {"electron_barrier_ev": 1.626, "hole_barrier_ev": 4.023, "percent_with_a_gap": 100.0}, "partly_crystallised": false, "strongest_bragg_peak_of_the_cations": 0.247, "mean_atom_of_the_channel_faces": {"bonds_to_insulator_anions": 2.125, "bonds_to_insulator_cations": 0.0, "bonds_along_the_face": 0.0, "share_with_under_four_bonds": 0.062}, "largest_force_left_ev_angstrom": 0.106, "quench_ps": 13.8, "structure_from_learned_potential": {"lattice_angstrom": [[11.814, 0.0, 0.0], [0.0, 11.814, 0.0], [0.0, 0.0, 32.914]], "sites_fractional": [["Ga", 0.9947, 0.9784, 0.4422], ["Ga", 0.2774, 0.2832, 0.4442], ["Ga", 0.9771, 0.4461, 0.4612], ["Ga", 0.2749, 0.7988, 0.4501], ["Ga", 0.5057, 0.9688, 0.4403], ["Ga", 0.7466, 0.2743, 0.4496], ["Ga", 0.4993, 0.452, 0.4512], ["Ga", 0.7388, 0.7552, 0.4425], ["As", 0.1231, 0.3776, 0.4071], ["Sb", 0.3882, 0.1283, 0.4029], ["As", 0.1333, 0.8772, 0.3999], ["Sb", 0.3804, 0.6248, 0.4135], ["As", 0.6278, 0.3745, 0.3996], ["Sb", 0.8648, 0.1235, 0.4067], ["As", 0.6248, 0.8632, 0.3944], ["Sb", 0.8905, 0.6194, 0.4114], ["Ga", 0.0084, 0.2483, 0.3616], ["Ga", 0.2467, 0.0087, 0.3583], ["Ga", 0.0108, 0.7458, 0.36], ["Ga", 0.2413, 0.5085, 0.3634], ["Ga", 0.5132, 0.2501, 0.3568], ["Ga", 0.7404, 0.0013, 0.3575], ["Ga", 0.4981, 0.7373, 0.3581], ["Ga", 0.7494, 0.5086, 0.3609], ["As", 0.125, 0.125, 0.3141], ["Sb", 0.375, 0.375, 0.3141], ["As", 0.125, 0.625, 0.3141], ["Sb", 0.375, 0.875, 0.3141], ["As", 0.625, 0.125, 0.3141], ["Sb", 0.875, 0.375, 0.3141], ["As", 0.625, 0.625, 0.3141], ["Sb", 0.875, 0.875, 0.3141], ["Ga", 0.0087, 0.0, 0.2692], ["Ga", 0.2413, 0.25, 0.2692], ["Ga", 0.0087, 0.5, 0.2692], ["Ga", 0.2413, 0.75, 0.2692], ["Ga", 0.5087, 0.0, 0.2692], ["Ga", 0.7413, 0.25, 0.2692], ["Ga", 0.5087, 0.5, 0.2692], ["Ga", 0.7413, 0.75, 0.2692], ["As", 0.125, 0.375, 0.2243], ["Sb", 0.375, 0.125, 0.2243], ["As", 0.125, 0.875, 0.2243], ["Sb", 0.375, 0.625, 0.2243], ["As", 0.625, 0.375, 0.2243], ["Sb", 0.875, 0.125, 0.2243], ["As", 0.625, 0.875, 0.2243], ["Sb", 0.875, 0.625, 0.2243], ["Ga", 0.0087, 0.25, 0.1795], ["Ga", 0.2413, 0.0, 0.1795], ["Ga", 0.0087, 0.75, 0.1795], ["Ga", 0.2413, 0.5, 0.1795], ["Ga", 0.5087, 0.25, 0.1795], ["Ga", 0.7413, 0.0, 0.1795], ["Ga", 0.5087, 0.75, 0.1795], ["Ga", 0.7413, 0.5, 0.1795], ["As", 0.125, 0.125, 0.1346], ["Sb", 0.375, 0.375, 0.1346], ["As", 0.125, 0.625, 0.1346], ["Sb", 0.375, 0.875, 0.1346], ["As", 0.625, 0.125, 0.1346], ["Sb", 0.875, 0.375, 0.1346], ["As", 0.625, 0.625, 0.1346], ["Sb", 0.875, 0.875, 0.1346], ["Ga", 0.0032, 0.0143, 0.0896], ["Ga", 0.244, 0.2449, 0.0893], ["Ga", 0.0092, 0.506, 0.0894], ["Ga", 0.2423, 0.7471, 0.09], ["Ga", 0.503, 0.009, 0.0875], ["Ga", 0.7323, 0.256, 0.0887], ["Ga", 0.5076, 0.5013, 0.0871], ["Ga", 0.7351, 0.7541, 0.0926], ["As", 0.1321, 0.3759, 0.0475], ["Sb", 0.3782, 0.1372, 0.0382], ["As", 0.1336, 0.8872, 0.0513], ["Sb", 0.363, 0.6179, 0.0408], ["As", 0.6294, 0.3859, 0.0417], ["Sb", 0.8656, 0.1364, 0.0441], ["As", 0.6253, 0.8779, 0.0465], ["Sb", 0.8675, 0.636, 0.0491], ["Ga", 0.9771, 0.3045, 0.0049], ["Ga", 0.2446, 0.9931, 0.9993], ["Ga", 0.9866, 0.7959, 0.013], ["Ga", 0.2631, 0.4542, 0.9947], ["Ga", 0.4964, 0.2903, 0.9918], ["Ga", 0.7597, 0.9546, 0.9938], ["Ga", 0.5253, 0.7289, 0.0063], ["Ga", 0.7577, 0.5137, 0.9927], ["O", 0.056, 0.1191, 0.6988], ["Ta", 0.7095, 0.4042, 0.8966], ["O", 0.8597, 0.3559, 0.4701], ["Ta", 0.081, 0.0452, 0.8614], ["O", 0.379, 0.0995, 0.5238], ["O", 0.3006, 0.4785, 0.5767], ["O", 0.9608, 0.0299, 0.8991], ["O", 0.1871, 0.9329, 0.7406], ["O", 0.6395, 0.6668, 0.4721], ["O", 0.6651, 0.1288, 0.7014], ["O", 0.7596, 0.9973, 0.5452], ["Ta", 0.0097, 0.5638, 0.9519], ["Ta", 0.8326, 0.6664, 0.7033], ["O", 0.967, 0.3425, 0.6905], ["O", 0.6617, 0.2294, 0.4952], ["O", 0.5124, 0.7822, 0.9528], ["O", 0.8176, 0.4966, 0.8725], ["O", 0.5516, 0.9992, 0.9328], ["O", 0.1632, 0.9151, 0.8618], ["O", 0.1829, 0.799, 0.4944], ["Ta", 0.7335, 0.8989, 0.5929], ["Ta", 0.0082, 0.756, 0.6166], ["Ta", 0.1053, 0.2793, 0.7094], ["Ta", 0.3922, 0.2333, 0.7576], ["O", 0.9242, 0.7001, 0.7483], ["O", 0.9195, 0.9258, 0.9878], ["O", 0.483, 0.1269, 0.6512], ["O", 0.4171, 0.3055, 0.7011], ["Ta", 0.4265, 0.0246, 0.8549], ["Ta", 0.6552, 0.116, 0.9162], ["O", 0.5284, 0.4816, 0.7243], ["O", 0.6088, 0.4568, 0.4952], ["Ta", 0.1365, 0.9147, 0.5301], ["O", 0.2054, 0.1886, 0.4794], ["O", 0.6034, 0.5442, 0.9014], ["O", 0.6854, 0.1289, 0.7843], ["Ta", 0.6812, 0.8673, 0.853], ["Ta", 0.9704, 0.0626, 0.9559], ["O", 0.5783, 0.2223, 0.9476], ["O", 0.551, 0.9321, 0.8308], ["O", 0.999, 0.5944, 0.8953], ["O", 0.7564, 0.3929, 0.5571], ["O", 0.3498, 0.6149, 0.7413], ["O", 0.3154, 0.0073, 0.8156], ["O", 0.786, 0.543, 0.6708], ["O", 0.9465, 0.6345, 0.5852], ["O", 0.1514, 0.1804, 0.8752], ["Ta", 0.8366, 0.3923, 0.6629], ["O", 0.0843, 0.304, 0.7654], ["Ta", 0.3702, 0.4793, 0.7159], ["O", 0.7484, 0.3889, 0.7221], ["O", 0.7097, 0.0194, 0.63], ["Ta", 0.1738, 0.4391, 0.7815], ["O", 0.3083, 0.7957, 0.8007], ["O", 0.6027, 0.7731, 0.8871], ["O", 0.3541, 0.9219, 0.9703], ["O", 0.7767, 0.0744, 0.9529], ["Si", 0.883, 0.6201, 0.8702], ["O", 0.066, 0.0298, 0.8061], ["O", 0.12, 0.0279, 0.9657], ["Si", 0.0011, 0.6693, 0.7873], ["Ta", 0.3394, 0.208, 0.6619], ["O", 0.3406, 0.393, 0.7679], ["O", 0.5132, 0.5292, 0.8096], ["O", 0.7347, 0.3735, 0.8059], ["O", 0.7931, 0.5836, 0.5218], ["O", 0.7864, 0.8812, 0.4725], ["O", 0.2622, 0.2759, 0.5497], ["O", 0.3811, 0.3715, 0.4691], ["O", 0.1825, 0.3607, 0.8318], ["O", 0.3619, 0.4045, 0.8809], ["O", 0.1634, 0.0726, 0.5442], ["Ta", 0.2952, 0.5974, 0.6137], ["O", 0.3789, 0.9107, 0.4681], ["Ta", 0.2874, 0.271, 0.8623], ["O", 0.8738, 0.8505, 0.6095], ["O", 0.3977, 0.9073, 0.8919], ["O", 0.4786, 0.3617, 0.5513], ["O", 0.1959, 0.4284, 0.7186], ["O", 0.7345, 0.9942, 0.8781], ["Ta", 0.8883, 0.5013, 0.5576], ["O", 0.4551, 0.7744, 0.5242], ["O", 0.7388, 0.2454, 0.8813], ["O", 0.5493, 0.3094, 0.7785], ["Ta", 0.4263, 0.9425, 0.529], ["O", 0.7299, 0.2864, 0.6481], ["O", 0.9873, 0.2181, 0.9576], ["O", 0.7131, 0.6092, 0.7517], ["O", 0.7443, 0.8104, 0.8024], ["O", 0.0583, 0.5485, 0.7764], ["O", 0.9973, 0.469, 0.5199], ["O", 0.2691, 0.0551, 0.6605], ["O", 0.5277, 0.9242, 0.5736], ["Ta", 0.6298, 0.3102, 0.5417], ["O", 0.4072, 0.6497, 0.8598], ["O", 0.7355, 0.8357, 0.9567], ["O", 0.823, 0.6095, 0.9485], ["Ta", 0.6893, 0.706, 0.9335], ["Ta", 0.6427, 0.248, 0.8214], ["Si", 0.6593, 0.5806, 0.5089], ["Ta", 0.4799, 0.5092, 0.8655], ["O", 0.6231, 0.2051, 0.5854], ["O", 0.9482, 0.703, 0.6678], ["O", 0.3764, 0.2957, 0.6164], ["O", 0.6456, 0.7804, 0.6153], ["O", 0.3617, 0.1431, 0.8884], ["O", 0.593, 0.6038, 0.5521], ["O", 0.3621, 0.2209, 0.8152], ["O", 0.917, 0.6462, 0.8242], ["O", 0.0652, 0.8432, 0.5724], ["Ta", 0.6566, 0.4516, 0.759], ["O", 0.9321, 0.4467, 0.9838], ["O", 0.3389, 0.5243, 0.6603], ["O", 0.7265, 0.7802, 0.7019], ["O", 0.6292, 0.9388, 0.7451], ["O", 0.9035, 0.4247, 0.6128], ["O", 0.2597, 0.5611, 0.8084], ["Ta", 0.6552, 0.7842, 0.7566], ["O", 0.3788, 0.3751, 0.9729], ["O", 0.1516, 0.4974, 0.9568], ["O", 0.0829, 0.8851, 0.6569], ["O", 0.4876, 0.1072, 0.7492], ["O", 0.6866, 0.8088, 0.5404], ["O", 0.0441, 0.7025, 0.973], ["Si", 0.2525, 0.1593, 0.5237], ["Si", 0.6228, 0.0761, 0.7436], ["Ta", 0.5392, 0.7453, 0.5704], ["O", 0.1583, 0.6693, 0.6203], ["O", 0.2922, 0.9034, 0.5533], ["Si", 0.7055, 0.9196, 0.5091], ["O", 0.5172, 0.7346, 0.7724], ["Si", 0.452, 0.9002, 0.938], ["O", 0.0834, 0.7765, 0.7957], ["Ta", 0.1874, 0.9008, 0.7986], ["Ta", 0.3832, 0.6574, 0.8002], ["O", 0.5741, 0.3653, 0.8617], ["O", 0.5643, 0.1357, 0.859], ["Ta", 0.1478, 0.9933, 0.6891], ["O", 0.0201, 0.9644, 0.4947], ["Si", 0.3561, 0.35, 0.5716], ["O", 0.1941, 0.2776, 0.6599], ["O", 0.7267, 0.4022, 0.9509], ["O", 0.5828, 0.969, 0.4924], ["Ta", 0.6356, 0.1529, 0.6424], ["O", 0.2617, 0.1857, 0.729], ["O", 0.4102, 0.6988, 0.6048], ["O", 0.6328, 0.6265, 0.9831], ["O", 0.8012, 0.7246, 0.8832]]}, "structure_after_r2scan": {"lattice_angstrom": [[11.814, 0.0, 0.0], [0.0, 11.814, 0.0], [0.0, 0.0, 32.914]], "sites_fractional": [["Ga", 0.9984, 0.9767, 0.4413], ["Ga", 0.2729, 0.2748, 0.4419], ["Ga", 0.973, 0.4419, 0.4599], ["Ga", 0.2718, 0.7941, 0.4487], ["Ga", 0.5031, 0.9645, 0.4399], ["Ga", 0.7452, 0.2693, 0.4474], ["Ga", 0.4914, 0.4455, 0.4498], ["Ga", 0.735, 0.7478, 0.4416], ["As", 0.1194, 0.3742, 0.4066], ["Sb", 0.3913, 0.1257, 0.4024], ["As", 0.1347, 0.8766, 0.3988], ["Sb", 0.3779, 0.6206, 0.4135], ["As", 0.6257, 0.3731, 0.399], ["Sb", 0.8647, 0.1189, 0.4066], ["As", 0.6219, 0.8588, 0.3942], ["Sb", 0.8906, 0.6175, 0.4119], ["Ga", 0.006, 0.2454, 0.361], ["Ga", 0.2482, 0.0093, 0.3577], ["Ga", 0.009, 0.7442, 0.3597], ["Ga", 0.2392, 0.5061, 0.3629], ["Ga", 0.5132, 0.2491, 0.3559], ["Ga", 0.7383, 0.9986, 0.3574], ["Ga", 0.4948, 0.7336, 0.3576], ["Ga", 0.7489, 0.508, 0.3608], ["As", 0.125, 0.125, 0.3141], ["Sb", 0.375, 0.375, 0.3141], ["As", 0.125, 0.625, 0.3141], ["Sb", 0.375, 0.875, 0.3141], ["As", 0.625, 0.125, 0.3141], ["Sb", 0.875, 0.375, 0.3141], ["As", 0.625, 0.625, 0.3141], ["Sb", 0.875, 0.875, 0.3141], ["Ga", 0.0087, 0.0, 0.2692], ["Ga", 0.2413, 0.25, 0.2692], ["Ga", 0.0087, 0.5, 0.2692], ["Ga", 0.2413, 0.75, 0.2692], ["Ga", 0.5087, 0.0, 0.2692], ["Ga", 0.7413, 0.25, 0.2692], ["Ga", 0.5087, 0.5, 0.2692], ["Ga", 0.7413, 0.75, 0.2692], ["As", 0.125, 0.375, 0.2243], ["Sb", 0.375, 0.125, 0.2243], ["As", 0.125, 0.875, 0.2243], ["Sb", 0.375, 0.625, 0.2243], ["As", 0.625, 0.375, 0.2243], ["Sb", 0.875, 0.125, 0.2243], ["As", 0.625, 0.875, 0.2243], ["Sb", 0.875, 0.625, 0.2243], ["Ga", 0.0087, 0.25, 0.1795], ["Ga", 0.2413, 0.0, 0.1795], ["Ga", 0.0087, 0.75, 0.1795], ["Ga", 0.2413, 0.5, 0.1795], ["Ga", 0.5087, 0.25, 0.1795], ["Ga", 0.7413, 0.0, 0.1795], ["Ga", 0.5087, 0.75, 0.1795], ["Ga", 0.7413, 0.5, 0.1795], ["As", 0.125, 0.125, 0.1346], ["Sb", 0.375, 0.375, 0.1346], ["As", 0.125, 0.625, 0.1346], ["Sb", 0.375, 0.875, 0.1346], ["As", 0.625, 0.125, 0.1346], ["Sb", 0.875, 0.375, 0.1346], ["As", 0.625, 0.625, 0.1346], ["Sb", 0.875, 0.875, 0.1346], ["Ga", 0.0035, 0.0118, 0.0902], ["Ga", 0.2464, 0.2439, 0.0889], ["Ga", 0.0106, 0.5042, 0.0898], ["Ga", 0.2422, 0.7459, 0.0905], ["Ga", 0.5018, 0.01, 0.0879], ["Ga", 0.7303, 0.2567, 0.0889], ["Ga", 0.5053, 0.5012, 0.0873], ["Ga", 0.7358, 0.7533, 0.0932], ["As", 0.132, 0.3739, 0.0468], ["Sb", 0.3788, 0.1346, 0.0363], ["As", 0.1298, 0.8826, 0.0511], ["Sb", 0.358, 0.6145, 0.0405], ["As", 0.6264, 0.3842, 0.0412], ["Sb", 0.8652, 0.1334, 0.0434], ["As", 0.6232, 0.8757, 0.0474], ["Sb", 0.868, 0.6337, 0.0494], ["Ga", 0.9771, 0.3018, 0.0047], ["Ga", 0.2385, 0.9907, 0.0005], ["Ga", 0.9858, 0.7893, 0.0116], ["Ga", 0.2615, 0.4531, 0.9934], ["Ga", 0.4944, 0.2897, 0.9893], ["Ga", 0.7565, 0.9515, 0.9957], ["Ga", 0.52, 0.7281, 0.0089], ["Ga", 0.7572, 0.5096, 0.9951], ["O", 0.0411, 0.0915, 0.7018], ["Ta", 0.6805, 0.3723, 0.9038], ["O", 0.8518, 0.357, 0.4691], ["Ta", 0.0725, 0.0198, 0.8657], ["O", 0.3701, 0.0914, 0.5221], ["O", 0.2914, 0.4691, 0.5737], ["O", 0.9496, 0.0148, 0.9018], ["O", 0.1676, 0.9037, 0.7436], ["O", 0.636, 0.6572, 0.471], ["O", 0.6445, 0.1098, 0.6979], ["O", 0.755, 0.9855, 0.545], ["Ta", 0.006, 0.5559, 0.9505], ["Ta", 0.8262, 0.6469, 0.7028], ["O", 0.9538, 0.3133, 0.6874], ["O", 0.6556, 0.2203, 0.4921], ["O", 0.5089, 0.7839, 0.9557], ["O", 0.7796, 0.4737, 0.8759], ["O", 0.5384, 0.0011, 0.9355], ["O", 0.1524, 0.8871, 0.8646], ["O", 0.179, 0.7934, 0.4932], ["Ta", 0.7283, 0.885, 0.5919], ["Ta", 0.0023, 0.7406, 0.6158], ["Ta", 0.086, 0.2503, 0.7124], ["Ta", 0.3739, 0.2048, 0.7592], ["O", 0.9197, 0.6558, 0.7482], ["O", 0.9145, 0.9193, 0.9881], ["O", 0.4705, 0.1113, 0.6439], ["O", 0.3909, 0.2723, 0.6992], ["Ta", 0.4218, 0.0009, 0.8518], ["Ta", 0.6492, 0.1008, 0.9132], ["O", 0.5135, 0.452, 0.7206], ["O", 0.6024, 0.4471, 0.4946], ["Ta", 0.1284, 0.9044, 0.5294], ["O", 0.1988, 0.17, 0.4739], ["O", 0.5682, 0.4997, 0.9062], ["O", 0.6709, 0.1076, 0.7804], ["Ta", 0.6725, 0.8385, 0.8537], ["Ta", 0.9623, 0.0596, 0.958], ["O", 0.5814, 0.2367, 0.9376], ["O", 0.5422, 0.902, 0.8297], ["O", 0.9767, 0.5662, 0.8937], ["O", 0.7481, 0.3795, 0.5551], ["O", 0.3324, 0.5834, 0.7415], ["O", 0.3034, 0.9728, 0.8155], ["O", 0.7821, 0.5262, 0.6693], ["O", 0.9391, 0.6194, 0.5855], ["O", 0.1458, 0.1543, 0.8798], ["Ta", 0.8263, 0.3731, 0.6612], ["O", 0.0485, 0.2971, 0.7649], ["Ta", 0.3563, 0.4515, 0.7144], ["O", 0.7359, 0.3729, 0.7194], ["O", 0.706, 0.0074, 0.6281], ["Ta", 0.166, 0.4106, 0.7819], ["O", 0.2828, 0.7587, 0.8006], ["O", 0.5901, 0.7507, 0.8889], ["O", 0.3387, 0.9171, 0.9684], ["O", 0.7655, 0.0679, 0.9518], ["Si", 0.8564, 0.5888, 0.8709], ["O", 0.0553, 0.0066, 0.8104], ["O", 0.1121, 0.0286, 0.9673], ["Si", 0.9831, 0.6395, 0.7915], ["Ta", 0.3264, 0.1874, 0.656], ["O", 0.334, 0.3654, 0.7672], ["O", 0.5068, 0.5055, 0.8072], ["O", 0.7243, 0.3525, 0.8015], ["O", 0.7874, 0.5721, 0.5217], ["O", 0.7801, 0.8726, 0.4724], ["O", 0.249, 0.271, 0.5419], ["O", 0.3747, 0.3635, 0.4681], ["O", 0.1809, 0.3117, 0.8264], ["O", 0.3429, 0.3769, 0.8811], ["O", 0.1545, 0.0643, 0.5417], ["Ta", 0.2873, 0.5815, 0.6131], ["O", 0.3754, 0.9056, 0.4673], ["Ta", 0.2811, 0.2373, 0.8639], ["O", 0.8679, 0.8353, 0.6088], ["O", 0.399, 0.8912, 0.8919], ["O", 0.4687, 0.3483, 0.5497], ["O", 0.1824, 0.4009, 0.7206], ["O", 0.7195, 0.9688, 0.8787], ["Ta", 0.882, 0.4866, 0.5564], ["O", 0.4445, 0.7659, 0.5238], ["O", 0.7286, 0.2242, 0.878], ["O", 0.5374, 0.2845, 0.7757], ["Ta", 0.4186, 0.9346, 0.528], ["O", 0.7142, 0.273, 0.6462], ["O", 0.9771, 0.216, 0.957], ["O", 0.6943, 0.5893, 0.7492], ["O", 0.7286, 0.7859, 0.8009], ["O", 0.0594, 0.5278, 0.7857], ["O", 0.9932, 0.4579, 0.5196], ["O", 0.2611, 0.0353, 0.6657], ["O", 0.5188, 0.9141, 0.573], ["Ta", 0.6216, 0.2999, 0.5382], ["O", 0.4058, 0.626, 0.8581], ["O", 0.732, 0.8331, 0.9568], ["O", 0.814, 0.6045, 0.9496], ["Ta", 0.6831, 0.7019, 0.937], ["Ta", 0.6339, 0.2282, 0.8183], ["Si", 0.6542, 0.571, 0.5079], ["Ta", 0.463, 0.4762, 0.8638], ["O", 0.6147, 0.1915, 0.582], ["O", 0.9393, 0.6921, 0.6677], ["O", 0.3499, 0.2799, 0.611], ["O", 0.6368, 0.7695, 0.6145], ["O", 0.3587, 0.1149, 0.8891], ["O", 0.5855, 0.5959, 0.5505], ["O", 0.3645, 0.1837, 0.8173], ["O", 0.8868, 0.6087, 0.8237], ["O", 0.06, 0.8273, 0.5719], ["Ta", 0.6429, 0.4316, 0.7571], ["O", 0.9332, 0.4453, 0.9846], ["O", 0.3255, 0.503, 0.6595], ["O", 0.7235, 0.7639, 0.7032], ["O", 0.6138, 0.9184, 0.7427], ["O", 0.8936, 0.4068, 0.6112], ["O", 0.2634, 0.521, 0.8116], ["Ta", 0.6394, 0.7645, 0.7551], ["O", 0.3757, 0.3724, 0.971], ["O", 0.1498, 0.4944, 0.9551], ["O", 0.0763, 0.867, 0.6569], ["O", 0.4692, 0.0813, 0.7461], ["O", 0.6775, 0.7988, 0.5397], ["O", 0.0351, 0.6988, 0.9693], ["Si", 0.2424, 0.1484, 0.5192], ["Si", 0.6057, 0.0557, 0.7404], ["Ta", 0.5296, 0.7351, 0.5697], ["O", 0.1509, 0.654, 0.6199], ["O", 0.2843, 0.8976, 0.5528], ["Si", 0.6994, 0.9103, 0.5087], ["O", 0.4988, 0.7141, 0.7696], ["Si", 0.4433, 0.8964, 0.9394], ["O", 0.0535, 0.7547, 0.8009], ["Ta", 0.1693, 0.8706, 0.8018], ["Ta", 0.3755, 0.6292, 0.8001], ["O", 0.5575, 0.3383, 0.8566], ["O", 0.5578, 0.1094, 0.8559], ["Ta", 0.1373, 0.969, 0.6921], ["O", 0.0116, 0.9523, 0.4941], ["Si", 0.3423, 0.34, 0.5663], ["O", 0.1796, 0.2492, 0.6636], ["O", 0.7314, 0.3928, 0.9547], ["O", 0.5768, 0.9609, 0.4928], ["Ta", 0.6248, 0.1378, 0.6383], ["O", 0.2313, 0.1662, 0.7408], ["O", 0.404, 0.6814, 0.6044], ["O", 0.6255, 0.6235, 0.9849], ["O", 0.7864, 0.7051, 0.8823]]}, "definitions": "The barrier for holes is the channel's valence edge less the insulator's, and that for electrons is the insulator's conduction edge less the channel's. By our own rule, the glass's valence edge passes over one filled level for every 20 anions, which in oxides usually puts it 0.2 to 0.7 eV under the highest, and with nitrogen can put it further. Its conduction edge passes over up to as many empty levels that are spread over fewer than ten atoms.", "run_times": ["r²SCAN and HSE06 on the channel's crystal in our DFT code (8 atoms): 91 s on 16 vCPUs (AMD EPYC).", "melt, quench and vibrations of the glass with PET-MAD, 6 runs (102 atoms): 1,055 to 2,287 s each on 4 vCPUs (AMD EPYC, Intel Xeon).", "r²SCAN relaxation of the glass in our DFT code, 6 runs (102 atoms): 179 to 364 s each on 16 vCPUs (AMD EPYC, Intel Xeon).", "levels of the glass in our DFT code, once with HSE06 and twice with dielectric-dependent PBE0, 6 runs (102 atoms): 189 to 661 s each on 16 vCPUs (AMD EPYC, Intel Xeon).", "melt and quench of the insulator on the channel with PET-MAD, 10 runs (236 atoms): 556 to 1,255 s each on 16 vCPUs (AMD EPYC, Intel Xeon).", "r²SCAN relaxation of the stack in our DFT code, 10 runs (236 atoms): 206 to 521 s each on 16 vCPUs (AMD EPYC, Intel Xeon)."]}